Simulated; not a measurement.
{"formula": "Cs6Ag2Br3Cl", "space_group": "C2/m", "property": "band gap", "method": {"name": "HSE06, without phonons or spin–orbit coupling, but for the values that name the coupling", "program": "dft", "known_error": "In our tests on 80 compounds of Cu or Ag, HSE06 missed the measured gap by 0.35 eV on average, and was usually too narrow."}, "notes": ["HSE06's band edges were sought on its k-mesh, at points where the ground state's bands lie at or near their edges, and where its own levels pointed to a narrower gap. So a place that symmetry doesn't fix is usually taken from those bands, and is only rough.", "Coordinates of k are in the reciprocal axes of the conventional cell."], "structure": {"cell": {"a": 22.381, "b": 5.093, "c": 10.308, "beta": 103.99}, "sites": [["Cs", "4i", 0.1639, 0, 0.0957], ["Cs", "4i", 0.1627, 0, 0.5806], ["Cs", "4i", 0.4979, 0, 0.7392], ["Ag", "4i", 0.3325, 0, 0.1593], ["Br", "2a", 0, 0, 0], ["Br", "4i", 0.3313, 0, 0.6585], ["Cl", "2c", 0, 0, 0.5]], "relaxed_in": "r²SCAN+rVV10", "starting_structure": "a calculated one from the Alexandria database"}, "values": {"band_gap_eV": 2.37, "gap_type": "indirect", "valence_top_at": "near k = (1, 0.42, −0.5)", "conduction_bottom_at": "zone-boundary point k = (1, 0, −0.5)", "least_direct_gap_eV": 2.6, "least_direct_gap_at": "zone-boundary point k = (1, 0, −0.5)", "band_gap_with_spin_orbit_eV": 2.37}, "ground_state": {"method": "r²SCAN+rVV10", "program": "dft", "energy_above_hull_meV_per_atom": 116, "band_gap_eV": 2.11, "magnetic_order": "none"}, "notes_on_the_results": {"notes": ["Spin–orbit coupling doesn't change the gap in r²SCAN on this structure, and so is taken not to change HSE06's."]}, "run_times": {"this_property": ["HSE06 single point with band energies (12 atoms, 25 k-points, bands at 6 k-points): 21 s on 32 vCPUs (Intel Xeon).", "r²SCAN single point, 2 runs (12 atoms): 8 s (25 k-points) and 37 s (80 k-points) on 4 vCPUs (Intel Xeon).", "r²SCAN single point with band energies, 3 runs (12 atoms, 25 k-points): from 8 s (bands at 31 k-points) to 19 s (bands at 50 k-points) on 16 vCPUs (Intel Xeon), summing to 45 s.", "r²SCAN+SOC single point with band energies (12 atoms, 25 k-points, with a search for the band edges over many further k-points): 21 s on 16 vCPUs (Intel Xeon).", "Together these used 32 vCPU-minutes.", "Of these, the runs added for a study of the band edges with spin–orbit coupling (methods run: r²SCAN, r²SCAN+SOC) used 21 vCPU-minutes.", "A calculation may also rest on runs that weren't added for it."]}}